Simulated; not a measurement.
{"formula": "C15H19BBr2Fe", "space_group": "P-1", "property": "spin–orbit splittings at the band edges", "method": {"name": "r²SCAN with spin–orbit coupling", "program": "dft", "known_error": "In our tests on 11 semiconductors with no atom heavier than tellurium, r²SCAN's split-off energies were typically 5% under the measured ones (in Carrier and Wei, arXiv:cond-mat/0403409), while its gaps are usually too narrow, and its spin splittings have had only one test against measurement (Sakano et al., arXiv:1205.3005)."}, "notes": ["The bands, and so the gap, were made self-consistent with spin–orbit coupling, with no atom moved.", "The crystal has an inversion, which with time reversal keeps every level twofold, so no band's spins are split.", "Coordinates of k are in the reciprocal axes of the conventional cell.", "The remaining notes are on the crystal's structure and ground state.", "In a crystal of molecules, the gap in r²SCAN+rVV10 was typically 35 to 45% narrower than by G₀W₀ in our tests."], "caution": "Some of these results are doubtful; see the notes after them.", "structure": {"cell": {"a": 7.046, "b": 8.55, "c": 12.838, "alpha": 94.2, "beta": 91.65, "gamma": 106.12}, "sites": [["Fe", "2i", 0.0999, 0.1239, 0.2643], ["B", "2i", 0.1393, 0.6341, 0.7472], ["C", "2i", 0.0927, 0.0242, 0.6453], ["C", "2i", 0.0993, 0.8601, 0.6276], ["C", "2i", 0.1424, 0.0759, 0.7535], ["C", "2i", 0.1555, 0.8071, 0.7255], ["C", "2i", 0.179, 0.9434, 0.803], ["C", "2i", 0.2696, 0.2533, 0.0495], ["C", "2i", 0.2719, 0.8981, 0.1101], ["C", "2i", 0.3038, 0.2065, 0.1566], ["C", "2i", 0.3064, 0.0474, 0.1837], ["C", "2i", 0.3497, 0.0571, 0.2941], ["C", "2i", 0.3492, 0.3153, 0.2504], ["C", "2i", 0.3683, 0.9196, 0.3546], ["C", "2i", 0.3752, 0.2224, 0.3354], ["C", "2i", 0.374, 0.4947, 0.2569], ["C", "2i", 0.42, 0.2838, 0.4475], ["H", "2i", 0.0496, 0.0962, 0.5882], ["H", "2i", 0.065, 0.7844, 0.5545], ["H", "2i", 0.1444, 0.1937, 0.7912], ["H", "2i", 0.1583, 0.8922, 0.0492], ["H", "2i", 0.1793, 0.149, -0.0006], ["H", "2i", 0.2183, 0.9421, 0.8847], ["H", "2i", 0.1931, 0.3481, 0.0516], ["H", "2i", 0.2239, 0.7869, 0.1506], ["H", "2i", 0.2612, 0.8048, 0.3255], ["H", "2i", 0.2776, 0.5267, 0.199], ["H", "2i", 0.3455, 0.9423, 0.4374], ["H", "2i", 0.3417, 0.5403, 0.3341], ["H", "2i", 0.368, 0.3908, 0.4663], ["H", "2i", 0.35, 0.1907, 0.4989], ["H", "2i", 0.4074, 0.8947, 0.0713], ["H", "2i", 0.4095, 0.3003, 0.012], ["H", "2i", 0.4204, 0.6817, 0.5333], ["H", "2i", 0.4734, 0.4393, 0.7576], ["H", "2i", 0.516, 0.9029, 0.3482], ["Br", "2i", 0.0891, 0.4616, 0.6352], ["Br", "2i", 0.1699, 0.5698, 0.8865]], "relaxed_in": "r²SCAN+rVV10", "starting_structure": "a measured one from the Crystallography Open Database"}, "values": {"r²SCAN_gap_without_the_coupling_eV": 2.3, "r²SCAN_gap_with_the_coupling_eV": 2.28, "valence_top_at": "near k = (0.08, 0, 0.25)", "conduction_bottom_at": "zone-boundary point k = (0.5, 0, −0.5)", "valence_spin_splitting_meV": 0, "valence_spin_splitting_coefficient_α_eV_Å": 0, "conduction_spin_splitting_meV": 0, "conduction_spin_splitting_coefficient_α_eV_Å": 0}, "ground_state": {"method": "r²SCAN+rVV10", "program": "dft", "energy_above_hull_meV_per_atom": 105, "magnetic_order": "none"}, "notes_on_the_results": {"notes": ["Without the coupling, the valence edge at Γ has three levels within 44 meV. With it, the second pair of levels there lies 7.3 meV lower than the first, and the third 97 meV lower. The closest fit to one threefold level has a split-off energy of 86 meV. That doesn't count as a value, since without the coupling another level lies only 8.2 meV beyond them, and may be among those pairs.", "Without the coupling, the conduction edge isn't a threefold level that lies clear of the other bands, so it gets no split-off energy.", "The remaining notes are on the crystal's structure and ground state.", "Its volume ends 6% smaller than in the measured structure from which it began. The calculation leaves out thermal and zero-point expansion."]}, "run_times": {"this_property": ["r²SCAN single point, 2 runs (76 atoms): 15 s (18 k-points) and 57 s (64 k-points) on 16 vCPUs (Intel Xeon).", "r²SCAN single point with band energies, 2 runs (76 atoms, 18 k-points): 22 s (bands at 64 k-points) and 30 s (bands at 31 k-points) on 16 vCPUs (Intel Xeon).", "r²SCAN+SOC single point with band energies (76 atoms, 18 k-points, with a search for the band edges over many further k-points): 67 s on 16 vCPUs (Intel Xeon).", "Together these used 51 vCPU-minutes."]}}